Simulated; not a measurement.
{"formula": "Ca5Pt2Ge", "space_group": "I4/mcm", "property": "electric field gradients and quadrupole couplings", "method": {"name": "r²SCAN", "program": "dft", "known_error": "These runs use's own PAW data, which differ from the ground state's."}, "notes": ["The gradients are for atoms at rest. Vzz is the tensor's principal value of largest size. A coupling is the size of eQVzz/h, for the isotope's tabulated quadrupole moment Q (Stone, IAEA, INDC(NDS)-0833, 2021). A site's number counts its element's sites in the structure's order.", "Spin–orbit coupling is left out, which can move the gradients at and beside Pt. In our tests it moved some heavy elements' by next to nothing, and Bi's in Bi₂Se₃ by over half.", "We haven't compared a gradient at Pt with measurement, so the known error doesn't cover it."], "caution": "Some of these results are doubtful; see the notes after them.", "structure": {"cell": {"a": 7.681, "c": 14.179}, "sites": [["Ca", "4c", 0, 0, 0], ["Ca", "16l", 0.1738, 0.6738, 0.1394], ["Pt", "8h", 0.3759, 0.8759, 0], ["Ge", "4a", 0, 0, 0.25]], "relaxed_in": "r²SCAN", "starting_structure": "a calculated one from the Alexandria database"}, "values": {"sites": {"Ca1": {"Vzz_1e21_V_per_m2": 2.96, "asymmetry": 0.0, "isotope": "43Ca", "quadrupole_coupling_size_MHz": 2.92, "highest_NQR_line_MHz": 0.625}, "Ca2": {"Vzz_1e21_V_per_m2": -0.39, "asymmetry": 0.69, "isotope": "43Ca", "quadrupole_coupling_size_MHz": 0.389, "highest_NQR_line_MHz": 0.079}, "Pt": {"Vzz_1e21_V_per_m2": -19.8, "asymmetry": 0.17, "Vzz_axis": "at right angles to c (towards a neighbouring Pt)"}, "Ge": {"Vzz_1e21_V_per_m2": 1.18, "asymmetry": 0.0, "isotope": "73Ge", "quadrupole_coupling_size_MHz": 5.57, "highest_NQR_line_MHz": 0.928}}}, "ground_state": {"method": "r²SCAN", "program": "dft", "energy_above_hull_meV_per_atom": 10, "magnetic_order": "none"}, "notes_on_the_results": {"notes": ["By Löwdin's projections in the DFT code, Pt's d orbitals hold 9.21 electrons, and dxy + dx²−y² − (dxz + dyz)/2 − dz² is +0.05, with z along the axis of Vzz. These counts move charge from anions to cations, so they compare only between sites with like neighbours, and to about 0.03 electron. A positive imbalance makes Vzz more positive, but uneven p orbitals, which aren't counted, often outweigh it.", "The gradient at Pt is what is left of large parts that cancel.", "At Ca1, Ca2 and Ge, a coarser mesh of k-points may change the gradient by up to a quarter, or by 0.04 × 10²¹ V/m² where it is small."]}, "run_times": {"this_property": ["r²SCAN single point with electric field gradients (16 atoms, 432 k-points): 1.9 min on 4 vCPUs (Intel Xeon).", "r²SCAN single point with electric field gradients on a coarser k-mesh as a check (16 atoms, 245 k-points): 54 s on 4 vCPUs (Intel Xeon).", "r²SCAN single point (16 atoms, 245 k-points, spin-polarised): 52 s on 16 vCPUs (AMD EPYC).", "Together these used 25 vCPU-minutes."]}}